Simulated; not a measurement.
{"formula": "Cu2ZnSiSe4", "space_group": "I-4", "property": "Raman spectrum", "method": {"name": "harmonic modes at Γ, from force constants, Born charges and Raman tensors by perturbation theory in r²SCAN, with Placzek's formula for a powder's areas at 532 nm and 300 K, off resonance", "program": "The DFT code, with our own scripts for the modes, their symmetries and their areas", "known_error": "In our tests on 40 insulators, half of 110 measured Raman lines were met within 1.4%, and nine in ten within 7%; the line of largest area was the one that is measured strongest in 8 of 10 crystals (whose spectra we took from memory), and no efficiency was set against a measured one."}, "notes": ["Strongest means of largest area. Widths aren't calculated, and a narrow line may stand taller.", "Only a few kinds of bond are examined in naming a mode's motion, so it may also stretch others.", "Copper's filled 3d levels lie too high in r²SCAN, which often makes the gap far too narrow, so the electrons' response may be several times too large.", "Stability away from Γ wasn't calculated.", "The remaining notes are on the crystal's structure and ground state.", "r²SCAN puts Cu's and Ag's filled d levels too high, so such a compound's gap is typically 0.6 to 1.1 eV too narrow, and can close."], "caution": "Some of these results are doubtful; see the notes after them.", "structure": {"cell": {"a": 5.56, "c": 10.938}, "sites": [["Cu", "2a", 0, 0, 0], ["Cu", "2c", 0, 0.5, 0.25], ["Zn", "2b", 0, 0, 0.5], ["Si", "2d", 0, 0.5, 0.75], ["Se", "8g", 0.2368, 0.2553, 0.8709]], "relaxed_in": "r²SCAN", "starting_structure": "a calculated one from the Materials Project"}, "values": {"lines_allowed_by_symmetry": 15, "strongest_line_cm-1": 213, "strongest_line_percent_of_area": 40, "strongest_line_efficiency_1e-9_per_cm_per_sr": 6100, "total_efficiency_1e-9_per_cm_per_sr": 15000, "lines": [{"frequency_cm-1": 62, "symmetry": "E", "area_percent_of_strongest": 3, "kinetic_energy_and_motion": "Cu 52%, Se 38%"}, {"frequency_cm-1": 81, "symmetry": "B", "area_percent_of_strongest": 5, "kinetic_energy_and_motion": "Cu 37%, Zn 34%, Se 28%"}, {"frequency_cm-1": 98, "symmetry": "B", "area_percent_of_strongest": 1, "kinetic_energy_and_motion": "Cu 67%, Se 25%"}, {"frequency_cm-1": 104, "symmetry": "E", "area_percent_of_strongest": 7, "kinetic_energy_and_motion": "Se 39%, Cu 27%, Zn 27%"}, {"frequency_cm-1": 153, "symmetry": "E", "area_percent_of_strongest": 5, "kinetic_energy_and_motion": "Cu 60%, Se 27%; stretches Cu–Se"}, {"frequency_cm-1": 175, "symmetry": "B", "area_percent_of_strongest": 6, "kinetic_energy_and_motion": "Cu 37%, Se 33%, Zn 27%; stretches Cu–Se"}, {"frequency_cm-1": 180, "symmetry": "A", "area_percent_of_strongest": 12, "kinetic_energy_and_motion": "Se 100%"}, {"frequency_cm-1": 183, "symmetry": "A", "area_percent_of_strongest": 42, "kinetic_energy_and_motion": "Se 100%"}, {"frequency_cm-1": 188, "symmetry": "B", "area_percent_of_strongest": 25, "kinetic_energy_and_motion": "Se 69%, Cu 27%; stretches Cu–Se"}, {"frequency_cm-1": 193, "symmetry": "E", "area_percent_of_strongest": 23, "kinetic_energy_and_motion": "Se 64%, Cu 35%; stretches Cu–Se"}, {"frequency_cm-1": 213, "symmetry": "A", "area_percent_of_strongest": 100, "kinetic_energy_and_motion": "Se 100%"}, {"frequency_cm-1": 215, "symmetry": "E", "area_percent_of_strongest": 15, "kinetic_energy_and_motion": "Se 58%, Zn 40%"}, {"frequency_cm-1": 230, "symmetry": "B", "area_percent_of_strongest": 3, "kinetic_energy_and_motion": "Se 70%, Zn 23%"}, {"frequency_cm-1": 383, "symmetry": "E", "area_percent_of_strongest": "<1", "kinetic_energy_and_motion": "Si 84%, Se 16%; stretches Si–Se"}, {"frequency_cm-1": 389, "symmetry": "B", "area_percent_of_strongest": "<1", "kinetic_energy_and_motion": "Si 84%, Se 15%; stretches Si–Se"}], "optical_modes_by_where_symmetry_allows_them": {"Raman": "3A", "Raman and infrared": "6B + 6E"}, "mean_electronic_permittivity": 8.36}, "ground_state": {"method": "r²SCAN", "program": "dft", "energy_above_hull_meV_per_atom": 0, "magnetic_order": "none"}, "notes_on_the_results": {"notes": ["In the vibration at 213 cm⁻¹, with the largest move of an atom taken as 0.1 Å, the first-order changes of length include +0.10 Å for Si–Se (2.31 Å long), −0.04 to −0.01 Å for Cu–Se (2.40 to 2.43 Å long, and changing most at 2.40) and −0.05 Å for Zn–Se (2.45 Å long).", "For the three strongest lines, the sites with at least 15% of the kinetic energy are: Se (100%) in the A line at 213 cm⁻¹; Se (100%) in the A line at 183 cm⁻¹; Se (69%) and Cu2 (22%) in the B line at 188 cm⁻¹. An element's sites are numbered in the structure's order.", "With a least direct gap of only 1.12 eV in r²SCAN, the Raman strengths are rough, and in our test a gap of 1.2 eV gave ZnO the wrong strongest line. They grow fast as a gap narrows, so any error in the gap shows in them, and a laser of 2.33 eV that is near the real gap, or above it, gives other strengths, by resonance.", "Polar modes are given at their transverse frequencies, with only the Raman area that is scattered within about 15 cm⁻¹ of those. Their longitudinal and oblique waves scatter at other frequencies, up to 405 cm⁻¹, and are left out of the lines, the total and the shares."]}, "run_times": {"this_property": ["r²SCAN DFPT Γ-point phonons, permittivity and Born charges with their ground state (8 atoms, 128 k-points, 432-point k-mesh for the density and further k-points of its own for the field's response): 71 s on 16 vCPUs (AMD EPYC).", "r²SCAN DFPT Raman tensors and χ⁽²⁾ with their ground state (8 atoms, 4×4×4 k-mesh, 10×10×10 k-mesh for the density and further k-points of its own for the field's response): 26 min on 16 vCPUs (AMD EPYC).", "Together these used 7.4 vCPU-hours."]}}